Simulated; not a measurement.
{"formula": "Ca(VO)2(PO4)2", "space_group": "Fdd2", "property": "relaxed structure and formation energy", "method": {"name": "r²SCAN+U (U = 1 eV on V)", "program": "dft", "known_error": "On oxides and halides with a U in our tests, it missed measured formation enthalpies by 0.03 eV per atom and volumes by 1% on average. Its competing phases and elements may have used one too. Put on one zero, their energies agreed within 0.13 meV per atom in nine of ten, but about one magnetic run in fifty ended in another state."}, "notes": ["DFT took every step of the relaxation. No distortion of lower symmetry was looked for, except any that an order of spins or orbitals brings, so the crystal may be unstable against one.", "The hull is built from a list of measured and predicted phases of these elements, in the same method. Most of those were relaxed by a learned potential and then loosely by DFT, which in a few left the potential's cell as it was.", "The energies of the metals with a U, and of O₂, F₂ and Cl₂, each have a shift that is fitted to measured formation enthalpies.", "A label such as O1 counts that element's sites, in the structure's order.", "The formation energy is relative to fcc Ca, V's fitted energy, black P (measured enthalpies usually start from red P or else from white P, which lies higher) and O₂'s fitted energy.", "Our list of phases has no other structure of this formula, so none was compared.", "In our tests on six oxides and oxyhalides of Ti or V with one d electron, the gap in r²SCAN with a U was 0.1 to 0.7 eV too narrow in three, but about 0.8 too wide in the three whose measured gaps are only 0.1 to 0.2 eV.", "r²SCAN+U can choose the wrong magnetic order, or give one to a crystal that really has none.", "A U can give moments to a compound with one d electron that really has none, as it does the metal SrVO₃, and VO₂, whose ions really pair."], "caution": "Some of these results are doubtful; see the notes after them.", "values": {"formation_energy_eV_per_atom": -2.728, "energy_above_hull_meV_per_atom": 0, "band_gap_eV": 1.69, "gap_is_direct": true, "least_direct_gap_eV": 1.69, "density_g_per_cm3": 3.63, "volume_Å3_per_atom": 11.09, "magnetic_order": "ferromagnetic", "kind_of_order_is_decided_in_this_method": false, "net_moment_μB_per_formula_unit": 2.0, "dimensions_of_bonding": 3, "is_polar": true, "nearest_neighbours_Å": {"P–O": 1.53, "V–O": 1.63, "Ca–O": 2.37}, "neighbours": {"Ca": "8 O at 2.37 to 2.67 Å", "V": "6 O (1 at 1.63, 3 at 2.03 and 2 at 2.05 Å) [VO₆ octahedron, uneven bonds, angles 79 to 100°]", "P": "4 O (1 at 1.53 and 3 at 1.54 Å)", "O1": "2 V at 1.63 and 2.05 Å (138° apart)", "O2, O3 and O5": "1 P at 1.53 to 1.54 Å, 1 V at 2.03 Å (P–O–V 125 to 144°) and 1 Ca at 2.40 to 2.67 Å", "O4": "1 P at 1.54 Å, 1 V at 2.05 Å (P–O–V 122°) and 1 Ca at 2.37 Å"}, "shortest_distances_of_other_pairs_Å": {"V–V": 3.44, "Ca–V": 3.64}, "lowest_mixture_of_other_formulas": [{"formula": "CaV(PO4)2", "space_group": "C2/m", "share_of_atoms": 0.8, "formation_energy_eV_per_atom": -2.771, "structure_is_from": "OQMD"}, {"formula": "VO2", "space_group": "P2_1/c", "share_of_atoms": 0.2, "formation_energy_eV_per_atom": -2.465, "structure_is_from": "our own calculations"}], "energy_above_that_mixture_meV_per_atom": -18}, "measured": ["Measured at 293 K: a = 11.795 Å, b = 15.784 Å and c = 7.190 Å (Lii et al., Journal of Solid State Chemistry, 1992; COD 1545917). The relaxed volume is 0.6% smaller. In the measured cell, the relaxed fractional coordinates put every atom within 0.05 Å of its measured place.", "The measured magnetic order is antiferromagnetic, down to 0.4 K, from specific heat in varied fields, on a polycrystal (Nath et al., arXiv:0804.4667, 2008).", "The measured Néel temperature is 1.5 K, by specific heat, on a polycrystal (Nath et al., arXiv:0804.4667, 2008).", "A real order can be non-collinear, or repeat over a longer distance than any of the few arrangements that are calculated.", "Measured: volume 11.15 Å³/atom (293 K, diffraction)."], "structure": {"cell": {"a": 11.671, "b": 15.824, "c": 7.207}, "sites": [["Ca", "8a", 0, 0, 0], ["V", "16b", 0.1112, 0.1186, 0.6063], ["P", "16b", 0.0004, 0.2077, 0.9951], ["O", "16b", 0.0006, 0.0831, 0.493], ["O", "16b", 0.0116, 0.1481, 0.8286], ["O", "16b", 0.0137, 0.3493, 0.6661], ["O", "16b", 0.1049, 0.2338, 0.4774], ["O", "16b", 0.108, 0.264, 0.012]], "relaxed_in": "r²SCAN+U (U = 1 eV on V)", "before_relaxation": {"source": "a measured one from the Crystallography Open Database", "space_group": "Fdd2", "cell": {"a": 11.795, "b": 15.784, "c": 7.19}, "sites": [["Ca", "8a", 0, 0, 0], ["V", "16b", 0.1102, 0.1182, 0.604], ["P", "16b", 0.0007, 0.2077, 0.9969], ["O", "16b", 0.0029, 0.0812, 0.495], ["O", "16b", 0.0124, 0.1483, 0.83], ["O", "16b", 0.0139, 0.3498, 0.668], ["O", "16b", 0.1033, 0.2332, 0.479], ["O", "16b", 0.1073, 0.2634, 0.015]]}}, "notes_on_the_results": {"notes": ["Through its 8 O, Ca shares edges with 4 V and 2 P, and corners with 4 P. Through its 6 O, V shares edges with 2 Ca, and corners with 2 V (V–O–V 138°) and 4 P. Through its 4 O, P shares an edge with 1 Ca, and corners with 2 Ca and 4 V.", "The relaxed crystal is itself among the listed phases, one from the Materials Project, and the Materials Project or the COD lists a sample in its space group.", "The magnetic order is undecided, since the lowest states are too close to rank with confidence.", "The gap depends on the order: in r²SCAN+U and on the same k-points, another state, with opposed spins and no net moment, has a gap that is 0.09 eV wider.", "Occupations of the d shells' natural orbitals, out of 1 for each spin, with U = 1 eV on V: V, majority 0.99, 0.37, 0.29, 0.27, 0.22 and minority 0.32, 0.22, 0.21, 0.20, 0.07.", "The electrons with a U may settle in several states, and this is the lowest that a search found in this cell.", "The band gap is direct, at Γ. Both edges of the gap belong to the majority spin. The conduction bands are as low at the zone-boundary point k = (0.5, 0.5, 0.5), to within 0.01 eV. Here k is in the reciprocal axes of the conventional cell."]}, "run_times": {"relaxation_and_ground_state": ["The learned potential PET-OMat, first guess at the structure, which DFT may not use (30 atoms): 12 s on 4 vCPUs (Intel Xeon).", "r²SCAN+U single point, 12 runs (30 atoms): from 13 s (32 k-points, light settings) to 43 s (32 k-points, spin-polarised) on 4 vCPUs (AMD EPYC), summing to 5.2 min.", "r²SCAN+U single point, 26 runs (spin-polarised): from 13 s (30 atoms, 32 k-points, light settings) to 74 s (30 atoms, 135 k-points) on 16 vCPUs (AMD EPYC), summing to 12 min.", "r²SCAN+U search for the lowest filling of the orbitals, 4 runs (30 atoms, 12 k-points, spin-polarised, light settings): 19 to 31 s each on 4 vCPUs (AMD EPYC), summing to 96 s.", "r²SCAN+U relaxation, 3 runs (30 atoms, spin-polarised): from 26 s (3×3×3 k-mesh, 5 steps) to 31 s (32 k-points, 7 steps) on 16 vCPUs (AMD EPYC), summing to 83 s.", "r²SCAN+U single point with band energies, 3 runs (30 atoms, 135 k-points, spin-polarised): from 46 s (bands at 23 k-points) to 69 s (bands at 66 k-points) on 16 vCPUs (AMD EPYC), summing to 2.8 min.", "Together these used 4.7 vCPU-hours."]}}